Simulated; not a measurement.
{"formula": "Ca2BrClF2", "space_group": "P4mm", "property": "phonon spectrum", "method": {"name": "harmonic phonons by finite displacements in r²SCAN+rVV10", "program": "The DFT code for the forces and phonopy 4.13 for the interpolation, with our own scripts for the force constants and sums", "known_error": "In our tests of r²SCAN on insulators without moments, the highest optical frequency at Γ, without any longitudinal shift, was typically 1.3% from the measured one (91 crystals) and the entropy at 298 K 1.2% (62), with nine in ten within about 6 and 4%, but one soft polar mode was 30% too low."}, "notes": ["The force constants are from frozen waves at 12 distinct wavevectors, on a superlattice that is at least 14 Å across.", "The LO–TO splitting is from Born charges and ε∞ found by perturbation theory with r²SCAN.", "The optical frequencies at Γ are without the shift of the longitudinal modes.", "The sums over the modes are given whether or not the crystal survives to each temperature, and leave out anharmonicity and thermal expansion.", "An instability between the calculated wavevectors could be missed, as could a weak one to a uniform strain.", "The Debye temperature is that of a Debye spectrum with the same mean frequency, and can lie far from the usual one, which rests on the sound waves.", "The dispersion's lines are in the reciprocal axes of the conventional cell, and run from Γ up to the wave that doubles the primitive cell. A point with * is interpolated, which is least sure for the lowest branches, and can make a real mode imaginary. At ζ = 0 the longitudinal modes have their shift for that direction.", "The remaining notes are on the crystal's structure and ground state.", "The gap of a halide in r²SCAN+rVV10 is typically 25 to 35% too narrow, by our tests."], "caution": "The crystal's structure or ground state is in some doubt; see the notes after the results.", "values": {"has_imaginary_modes": false, "highest_frequency_cm-1": 445, "optical_frequencies_at_gamma_cm-1": [110, 110, 133, 149, 149, 166, 181, 181, 258, 258, 261, 263, 349, 349, 355], "highest_longitudinal_frequency_at_gamma_cm-1": 445, "frequencies_at_zone_boundary_cm-1": {"Z": [54, 55, 55, 83, 83, 118, 160, 160, 179, 179, 209, 258, 258, 261, 273, 349, 349, 444], "X": [93, 98, 100, 134, 141, 144, 151, 159, 162, 179, 253, 264, 284, 286, 294, 322, 339, 350], "R": [93, 94, 94, 120, 136, 138, 144, 158, 169, 186, 263, 270, 284, 291, 296, 322, 334, 350], "M": [111, 111, 111, 130, 148, 166, 166, 180, 182, 182, 184, 233, 257, 257, 289, 289, 364, 394], "A": [112, 117, 117, 150, 155, 166, 166, 168, 179, 179, 184, 233, 257, 257, 290, 290, 360, 392]}, "dispersion_cm-1": {"(ζ, 0, 0)": {"ζ = 0": [0, 0, 0, 110, 115, 133, 149, 162, 166, 181, 187, 258, 261, 263, 341, 349, 355, 384], "ζ = 1/8*": [34, 34, 59, 112, 115, 128, 150, 163, 178, 179, 197, 254, 261, 263, 335, 347, 353, 383], "ζ = 1/4": [64, 68, 100, 115, 116, 125, 154, 168, 170, 197, 227, 233, 268, 268, 321, 339, 346, 377], "ζ = 3/8*": [86, 94, 101, 120, 124, 143, 154, 160, 175, 187, 235, 257, 278, 278, 305, 328, 337, 364], "ζ = 1/2": [93, 98, 100, 134, 141, 144, 151, 159, 162, 179, 253, 264, 284, 286, 294, 322, 339, 350]}, "(ζ, ζ, 0)": {"ζ = 0": [0, 0, 0, 110, 115, 133, 149, 162, 166, 181, 187, 258, 261, 263, 341, 349, 355, 384], "ζ = 1/8*": [47, 49, 78, 111, 119, 126, 153, 162, 187, 192, 197, 247, 252, 267, 332, 336, 354, 384], "ζ = 1/4": [87, 88, 101, 119, 135, 137, 158, 163, 199, 205, 219, 236, 238, 276, 298, 311, 356, 383], "ζ = 3/8*": [101, 106, 107, 137, 139, 159, 166, 167, 181, 196, 208, 245, 253, 256, 286, 295, 360, 389], "ζ = 1/2": [111, 111, 111, 130, 148, 166, 166, 180, 182, 182, 184, 233, 257, 257, 289, 289, 364, 394]}, "(0, 0, ζ)": {"ζ = 0": [0, 0, 0, 110, 110, 146, 149, 149, 181, 181, 202, 258, 258, 261, 268, 349, 349, 445], "ζ = 1/8*": [17, 17, 18, 107, 107, 142, 151, 151, 181, 181, 203, 258, 258, 261, 269, 349, 349, 445], "ζ = 1/4*": [34, 34, 35, 99, 99, 133, 155, 155, 180, 180, 206, 258, 258, 261, 271, 349, 349, 444], "ζ = 3/8*": [48, 48, 48, 89, 89, 122, 158, 158, 179, 179, 208, 258, 258, 261, 272, 349, 349, 444], "ζ = 1/2": [54, 55, 55, 83, 83, 118, 160, 160, 179, 179, 209, 258, 258, 261, 273, 349, 349, 444]}}, "density_of_states": {"bin_width_cm-1": 25, "percent_of_modes": [0, 1, 2, 8, 10, 11, 14, 9, 3, 7, 10, 7, 5, 4, 5, 3, 0, 0]}, "mean_frequency_cm-1": 206, "mean_frequency_by_element_cm-1": {"Ca": 198, "Br": 109, "Cl": 161, "F": 284}, "debye_temperature_of_the_mean_frequency_K": 395, "widest_gap_cm-1": 0, "zero_point_energy_meV_per_atom": 38.3, "vibrational_free_energy_meV_per_atom": {"50 K": 38, "100 K": 35, "200 K": 20, "298 K": -5, "600 K": -125, "1000 K": -342}, "vibrational_entropy_J_per_K_mol_atoms": {"50 K": 2.2, "100 K": 8.5, "200 K": 20.4, "298 K": 29.1, "600 K": 45.6, "1000 K": 58.2}, "isochoric_heat_capacity_J_per_K_mol_atoms": {"50 K": 5.2, "100 K": 13.3, "200 K": 20.5, "298 K": 22.7, "600 K": 24.4, "1000 K": 24.7}, "isochoric_specific_heat_at_298_K_J_per_g_K": 0.584, "mean_on_site_force_constant_N_per_m": {"Ca": 105, "Br": 62, "Cl": 58, "F": 97}, "rms_displacement_along_one_axis_at_298_K_Å": {"Ca": 0.099, "Br": 0.104, "Cl": 0.11, "F": 0.1}, "rms_displacement_along_one_axis_at_0_K_Å": {"Ca": 0.051, "Br": 0.046, "Cl": 0.057, "F": 0.06}, "rms_displacement_by_axis_at_298_K_Å": {"Ca": {"c": 0.117, "perpendicular to c": 0.088}, "Br": {"c": 0.108, "perpendicular to c": 0.103}, "Cl": {"c": 0.114, "perpendicular to c": 0.108}, "F": {"c": 0.114, "perpendicular to c": 0.092}}}, "structure": {"cell": {"a": 3.849, "c": 7.374}, "sites": [["Ca", "1a", 0, 0, 0], ["Ca", "1b", 0.5, 0.5, 0.3581], ["Br", "1a", 0, 0, 0.5437], ["Cl", "1b", 0.5, 0.5, 0.8558], ["F", "2c", 0.5, 0, 0.1845]], "relaxed_in": "r²SCAN+rVV10", "starting_structure": "a calculated one, made by putting other elements into a structure from the Materials Project or the Crystallography Open Database and relaxing it with the learned potential PET-OMat"}, "ground_state": {"method": "r²SCAN+rVV10", "program": "dft", "energy_above_hull_meV_per_atom": 6, "magnetic_order": "none"}, "notes_on_the_results": {"notes": ["The zone's boundary is listed only where a wave doubles the cell. The softest mode there has 44% of its kinetic energy on Ca, 23% on Br, 21% on F and 13% on Cl, and moves the atoms mostly along c.", "The spectrum has no gap wider than 6 cm⁻¹.", "The remaining notes are on the crystal's structure and ground state.", "The crystal's strongest bonds, judged by their lengths, formed layers before its relaxation, and now form a three-dimensional network."]}, "run_times": {"this_property": ["r²SCAN+rVV10 single point, 34 runs: from 12 s (6 atoms, 128 k-points) to 32 s (12 atoms, 64 k-points) on 4 vCPUs (Intel Xeon), summing to 13 min.", "r²SCAN+rVV10 single point, 34 runs (24 atoms, 32 k-points): 7 to 37 s each on 16 vCPUs, summing to 11 min.", "r²SCAN DFPT permittivity and Born charges with their ground state (6 atoms, 72 k-points, further k-points of its own for the field's response): 18 s on 4 vCPUs (Intel Xeon).", "phonopy, phonon spectrum and thermal properties from given force constants (6 atoms): 1 s on 4 vCPUs (AMD EPYC).", "phonopy, phonon density of states from given force constants (6 atoms): 1 s on 4 vCPUs (AMD EPYC).", "phonopy, phonon dispersion from given force constants (6 atoms): 1 s on 4 vCPUs (AMD EPYC).", "Together these used 3.8 vCPU-hours."]}}